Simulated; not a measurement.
{"formula": "Nb2Fe6B", "space_group": "I4/mmm", "property": "electric field gradients and quadrupole couplings", "method": {"name": "r²SCAN", "program": "dft", "known_error": "In our tests on 74 crystals, none a known magnet or with a U, 83 quadrupole couplings lay typically 10% from the measured ones, but small ones can be far off, and in four salts with nearly degenerate d orbitals Fe's Mössbauer splittings were mostly 1.6 to 3 times too large."}, "notes": ["The gradients are for atoms at rest. Vzz is the tensor's principal value of largest size. A coupling is the size of eQVzz/h, for the isotope's tabulated quadrupole moment Q (Stone, IAEA, INDC(NDS)-0833, 2021). A site's number counts its element's sites in the structure's order.", "The gradients are those of the magnetic state, whose order, uneven filling of the orbitals or slight distortion can give a site a gradient or an asymmetry that the structure's symmetry forbids. Where it makes a site's atoms differ, the largest is given. An NQR line leaves out the hyperfine field of that order, which would split it.", "The remaining notes are on the crystal's structure and ground state.", "r²SCAN can give a metal moments that are too large, or that the real one lacks, and can choose the wrong order."], "caution": "Some of these results are doubtful; see the notes after them.", "values": {"sites": {"Nb": {"Vzz_1e21_V_per_m2": null}, "Fe1": {"Vzz_1e21_V_per_m2": -2.65, "asymmetry": 0.0}, "Fe2": {"Vzz_1e21_V_per_m2": -1.33, "asymmetry": 0.27}, "B": {"Vzz_1e21_V_per_m2": 0.17, "asymmetry": 0.0, "Vzz_axis": "along c (towards a neighbouring Fe)", "isotope": "11B", "quadrupole_coupling_size_MHz": 0.165, "highest_NQR_line_MHz": 0.083}}}, "structure": {"cell": {"a": 5.222, "c": 7.952}, "sites": [["Nb", "4d", 0, 0.5, 0.25], ["Fe", "4e", 0, 0, 0.2548], ["Fe", "8h", 0.2657, 0.2657, 0], ["B", "2a", 0, 0, 0]], "relaxed_in": "r²SCAN", "starting_structure": "a calculated one from the Alexandria database"}, "ground_state": {"method": "r²SCAN", "program": "dft", "energy_above_hull_meV_per_atom": 312, "magnetic_order": "antiferromagnetic"}, "notes_on_the_results": {"notes": ["In 10²¹ V/m², Vzz comes out as −0.11 (asymmetry 0.00) at Nb. That isn't given as a value, since it changes much with the k-points.", "By Löwdin's projections, B's p orbital along the axis of Vzz holds 1.00 electrons, and the two across it 0.98 each on average. These counts move charge from anions to cations, so they compare only between sites with like neighbours, and to about 0.03 electron. In our tests an imbalance of under 0.2 electron followed the gradient poorly.", "At Fe1 and Fe2, a coarser mesh of k-points may change the gradient by up to a quarter, or by 0.04 × 10²¹ V/m² where it is small.", "The remaining notes are on the crystal's structure and ground state.", "The crystal's relaxation began in space group Fm-3m with 9 atoms in the primitive cell, and didn't keep that symmetry."]}, "run_times": {"this_property": ["r²SCAN single point with electric field gradients, 2 runs (18 atoms, spin-polarised): 13 s (392 k-points) and 61 s (864 k-points) on 16 vCPUs.", "r²SCAN single point (18 atoms, 392 k-points, spin-polarised): 44 s on 16 vCPUs (Intel Xeon).", "Together these used 31 vCPU-minutes."]}}